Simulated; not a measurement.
{"formula": "LaFeAl9", "space_group": "P6_3/mmc", "property": "orbital make-up of the electronic states", "method": {"name": "r²SCAN, with Löwdin's projections of the states", "program": "our DFT code", "known_error": "In our tests on 61 crystals, our DFT code and VASP agreed within 0.05 eV on a centre and 1 point on a share nine times in ten, but another choice of orbitals often changes a share by 10 to 60% of itself, and typically moves a centre by 0.1 eV, or by 0.3 for an early metal's d and 0.7 for a metal's p."}, "notes": ["Our DFT code projects the states on free atoms' orbitals, made orthogonal by Löwdin's method, and our own script averages over energy, so counts and shares are approximate.", "A shell's centre is the mean energy of the middle 80% of its filled states, over all its element's atoms, and its marks are the means around their 10% and 90% points. Its count includes its share of the bonds, so a formally empty shell has one too.", "Energies are from the Fermi level, and states are counted down to −12 eV, or −17 for La 5d and Al 3p. A shell may have gaps between its marks, so its centre is a mean and needn't be a level. Weight in a distant band can pull a mark far out, and the centre too.", "Densities of states are of both spins, and are converged to about 5%, except beside narrow peaks and in dips. Those at the Fermi level are averaged over about 0.1 eV, so beside a steep edge they take in its tail.", "The rest of the states lies in shells that aren't named, such as most elements' outer s, or in no orbital, as between the atoms. Most metals' empty p shells aren't projected on, so their neighbours' counts and shares take in part of that weight.", "The d shell of La is wide enough to take in part of the neighbours' states, so its weight in the filled states and at the Fermi level can be too high.", "The f shell of La is empty in the free atom, so its count is mixed in from other states, and its weight in the filled states and at the Fermi level depends much on the projection.", "The remaining notes are on the crystal's structure and ground state.", "r²SCAN puts the magnetic metals Cr, Fe and Co too low in energy beside many of their compounds, so one that has been made can seem unstable, most of all where that element is among its competing phases."], "values": {"filled_shells": {"La 5d": {"electrons_per_atom": 2.1, "centre_eV": -2.85, "lower_mark_eV": -6.1, "upper_mark_eV": -0.7}, "La 4f": {"electrons_per_atom": 0.2, "centre_eV": -1.18, "lower_mark_eV": -3.5, "upper_mark_eV": -0.2}, "Fe 3d": {"electrons_per_atom": 7.3, "centre_eV": -1.72, "lower_mark_eV": -3.5, "upper_mark_eV": -0.7}, "Al 3p": {"electrons_per_atom": 2.1, "centre_eV": -3.83, "lower_mark_eV": -8.2, "upper_mark_eV": -0.8}}, "states_at_the_fermi_level_per_eV_per_atom": 0.43, "mean_states_per_eV_per_atom_in_ranges_from_the_fermi_level": {"−1.5 to 0 eV": 0.52, "−0.3 to 0 eV": 0.33, "0 to 0.3 eV": 0.36, "0 to 1.5 eV": 0.5}, "shares_at_the_fermi_level_percent": {"Al 3p": 51, "Fe 3d": 14, "La 5d": 11, "La 4f": 3, "the rest": 20}, "states_at_the_fermi_level_per_eV_per_atom_of_its_element": {"La 5d": 0.52, "La 4f": 0.15, "Fe 3d": 0.68, "Al 3p": 0.27}}, "structure": {"cell": {"a": 7.342, "c": 8.239}, "sites": [["La", "2b", 0, 0, 0.25], ["Fe", "2c", "1/3", "2/3", 0.25], ["Al", "6h", 0.526, 0.052, 0.25], ["Al", "12k", 0.2099, 0.4198, 0.0214]], "relaxed_in": "r²SCAN", "starting_structure": "a guess, made by putting other elements into another crystal's structure, and relaxing or resizing it with learned potentials"}, "ground_state": {"method": "r²SCAN", "program": "our DFT code", "energy_above_hull_meV_per_atom": 9, "magnetic_order": "none"}, "notes_on_the_results": {"notes": ["Within 1.5 eV of the Fermi level the density of states, per eV and atom and averaged over about 0.1 eV, is highest (0.70) at +1.45 eV. Within 1.5 eV of the Fermi level it is lowest (0.28) at −0.20 eV."]}, "run_times": {"this_property": ["Our DFT code, r²SCAN single point with density of states (22 atoms, 180 k-points, 968-point k-mesh for the density of states): 27 s on 16 vCPUs (AMD EPYC)."]}}